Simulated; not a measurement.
{"property": "XPS core-level shifts at a defect", "host": "zinc-blende GaAs", "formula": "GaAs", "space_group": "F-43m", "defect": "As on a site of Ga", "symbol": "As_Ga(+2)", "charge": 2, "series": ["Core-level shifts of the host's atoms around native defects in zinc-blende GaAs"], "method": "Every value is calculated by DFT, and not measured, in the plane-wave PAW program VASP 6.6.1. The cell has 216 sites, on a lattice from r²SCAN in our DFT code, with one mean-value k-point, a cutoff of 410 eV, a finer grid for the density than usual and the PAW files As_GW and Ga_GW. The Ga that gets a hole has Ga_d_GW instead, whose d shell is in the valence, both with the hole and without, but not in the relaxation or the table of atoms. The start is the lowest state of this charge in an earlier search of many sites, shapes and spins, in r²SCAN and HSE06. Its relaxation is in the meta-GGA r²SCAN, as a closed shell. That state's bonds, charges and core levels are used to choose at most three atoms, within 5.5 Å of the defect. On that structure, r²SCAN, the screened hybrid HSE06 and the GGA PBEsol give each one's binding energy as the difference of two total energies (ΔSCF), without and with a whole core hole. Its electron leaves the cell, the valence electrons relax, and the atoms and the other core electrons are held. The hole has no spin, and there is no spin–orbit coupling. Such an energy holds a constant of the PAW file, so only its shift is given, from a reference in the same supercell. Our own code aligns each cell with the perfect one by its far atoms' core levels, and takes out the potential of a charged defect's images, as Kumagai and Oba's point charges (Phys. Rev. B 89, 195205) in the crystal's calculated static permittivity. Bader charges are from critic2, with the smooth valence density summed in the whole density's basins, so they can differ from all-electron ones. The warm-ups start from neutral atoms' density, which in a charged cell draws a harmless warning from VASP's mixer (BRMIX).", "definitions": "A positive shift is to a higher binding energy. It's that between two peaks of one sample, with one Fermi level, in the limit of few defects. A defect that moves the Fermi level also moves all the peaks together, which isn't counted. A charged defect's own potential is counted, with no screening by free carriers or by a nearby defect of the other sign. The initial-state part is from the Kohn–Sham core level in the ground state, and the screening part is the rest, which is negative where the electrons screen the hole better than at the reference. The final state is the one that an SCF with a closed shell reached, and there are no satellites, widths or intensities. Few atoms lie beside a dilute defect, so a shift doesn't show that its peak could be seen. A small v is a vacancy.", "lab_check": "This method missed its lab check, whose mark was a mean miss of 25%. On 36 shifts of a host's atom with one or two known bonds changed, r²SCAN's mean miss was 0.63 eV, or 56% of the measured shifts' mean size (59% in HSE06 and 52% in PBEsol). Of the 34 that were measured at 0.3 eV or more, it gave 33 the right sign and 1 almost no shift, but it gave the smaller shift of Si–H in silicon the wrong sign. All are lines of O, C, Si, Ge or As, so no metal's line was checked, and none was measured at a lone defect in a bulk crystal. They are of the same bond at a surface, at an interface or in a film, where its strain, screening and charge differ. Our shift was too large in 13 of the 14 where our defect was charged (mostly O–H), and too small in 15 of the 22 where it was neutral. On 6 shifts between two forms of a guest, mostly in heavily doped or implanted samples, r²SCAN's mean miss was 2.55 eV (89%), with every sign right. Most of that miss is from two shifts in SiO₂ between forms of opposite charge, which it made about 2.5 times too large.", "known_error": "In our tests in r²SCAN, a cell about twice as large moved 35 shifts at 16 charged defects by a mean 0.02 eV (1.5% of their mean size) and at most 0.08, and 12 shifts at 6 neutral ones by a mean 0.04 eV (6%) and at most 0.15, at a deep defect in silicon. A cutoff of 600 eV with harder PAW files for the light elements moved 20 shifts by a mean 0.01 eV (0.7%). Like atoms' core levels in the perfect cells differ by up to 0.04 eV, and mostly by under 0.01, so a shift of under 0.1 eV means little. Searching 61 defects again, with three times the random moves, found a lower state at 7 of their 183 stable charges (4%).", "notes": ["With one k-point, atoms that should be alike beside a deep defect in silicon can differ in their places and shifts, and the most shifted of them is the one given. This host's narrow gap probably gives it the same error.", "This PAW file for As freezes the shallow 3d shell that holds the hole, which can put its shifts off, above all beside O or F. "], "lines": [{"line": "As 3d", "atom": "As1", "which": "part of the defect itself, on no site of As's own or sharing one", "neighbours_in_r²SCAN": "4 As at 2.48 Å", "Bader_charge_in_r²SCAN_e": 0.07, "against": "the line of As in the perfect crystal", "no_value": {"r²SCAN": "With the core hole, a level was partly filled."}}, {"line": "Ga 2p", "atom": "Ga17", "which": "of the Ga at and around the defect, the one with the largest initial-state shift, which is on or near a site of its own, 4.1 Å from the nearest part of the defect", "neighbours_in_r²SCAN": "4 As at 2.43 to 2.51 Å", "Bader_charge_in_r²SCAN_e": 0.66, "against": "the line of Ga in the perfect crystal", "shift_eV": {"r²SCAN": 0.51, "HSE06": 0.53, "PBEsol": 0.48}, "agreement_between_methods": "The three methods agree on the sign. They span 0.05 eV, or 10% of their mean size.", "parts_in_r²SCAN_eV": {"initial_state": 0.53, "screening": -0.02}, "alignment_and_images_included_in_r²SCAN_eV": 0.33, "reference_sites_in_r²SCAN": [{"neighbours": "4 As at 2.45 Å", "Bader_charge_e": 0.67}]}], "structure_in_r²SCAN": {"shape": "One As lies on a 4-fold site of Ga, with 4 As at 2.48 Å.", "largest_force_eV_per_Å": 0.02, "triplet_above_the_closed_shell_at_this_structure_and_k_point_eV": 0.73, "nearest_and_most_shifted_atoms": {"columns": "atom, x, y and z (Å from the defect's middle), Bader charge (e), and initial-state shift (eV; As 3d and Ga 2p) from its own site in the perfect crystal, or for one of the defect's own atoms from its reference. The initial-state shifts of Ga are rough here, with the d shell frozen, which has moved them by up to 0.6 eV, or more than their size", "rows": ["As1 0.000 0.000 0.000 +0.07 +2.66", "As2 1.434 1.425 1.435 -0.42 +1.23", "As3 -1.425 -1.434 1.435 -0.42 +1.23", "As4 1.435 -1.435 -1.425 -0.42 +1.23", "As5 -1.435 1.435 -1.434 -0.42 +1.22", "Ga6 2.862 0.055 -2.856 +0.66 +0.53", "Ga7 2.862 2.857 -0.054 +0.66 +0.53", "Ga8 0.058 2.859 -2.859 +0.66 +0.53", "Ga9 -2.859 -0.058 -2.859 +0.66 +0.53", "Ga10 -2.857 -2.862 -0.054 +0.66 +0.53", "Ga11 -0.056 -2.862 -2.857 +0.66 +0.53", "Ga12 -2.857 0.056 2.862 +0.66 +0.53", "Ga13 -2.860 2.860 0.060 +0.66 +0.53", "Ga14 -0.056 2.857 2.863 +0.66 +0.53", "Ga15 2.864 -0.064 2.865 +0.66 +0.53", "Ga16 2.864 -2.865 0.065 +0.66 +0.53", "Ga17 0.064 -2.864 2.865 +0.66 +0.53"]}, "primitive_cell_Å": ["2.8340 -2.8341 0.0000", "-2.8340 0.0000 -2.8340", "2.8340 2.8341 0.0000"], "supercell_matrix": [[3, 6, 3], [3, 0, 3], [3, 0, -3]], "nearest_image_Å": 17}, "run_times": ["r²SCAN relaxation in VASP, with core levels and a triplet's single point (216 atoms): 1,125 s on 16 vCPUs (AMD EPYC).", "r²SCAN relaxation of the perfect cell in VASP, with core levels (216 atoms): 655 s on 16 vCPUs (AMD EPYC).", "r²SCAN single point in VASP, and its Bader charges in critic2, 2 runs (216 atoms): 976 to 1,123 s each on 16 vCPUs (AMD EPYC, Intel Xeon).", "r²SCAN single points without a core hole and with each, in VASP, from a semilocal warm-up, 4 runs (216 atoms): 730 to 1,392 s each on 16 vCPUs (AMD EPYC).", "HSE06 single point without a core hole, in VASP, from a semilocal warm-up, 3 runs (216 atoms): 1,531 to 2,547 s each on 16 vCPUs (AMD EPYC).", "HSE06 single point with a core hole, in VASP, from a semilocal warm-up, 2 runs (216 atoms): 1,613 to 2,958 s each on 16 vCPUs (AMD EPYC, Intel Xeon).", "PBEsol single points without a core hole and with each, in VASP, from a semilocal warm-up, 2 runs (216 atoms): 563 to 630 s each on 16 vCPUs (AMD EPYC).", "PBEsol single point without a core hole, in VASP, from a semilocal warm-up (216 atoms): 140 s on 16 vCPUs (Intel Xeon)."]}